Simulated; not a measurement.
{"formula": "Ag2HgGeTe2S2", "space_group": "C2", "property": "point defect", "of": {"defect": "F on S's site"}, "method": {"name": "r²SCAN+rVV10 supercell at one k-point, searched from several starting structures in PBEsol, corrected for its size, and set against HSE06's band edges", "program": "VASP 6.6.1, with our DFT code for the band edges and the permittivity, and pydefect 0.10.1 for the correction", "known_error": "Twenty donors' levels were 0.15 eV from measured ones on average, but the seven deeper than 0.1 eV were 0.4 off and the worst 1.4; formation energies were 0.5 eV off for Schottky and Frenkel pairs, nearly all in halides, and a like calculation of neutral oxygen vacancies was 0.8 eV off."}, "notes": ["Charges from +1 to −1 were calculated, in a supercell of 48 atoms whose images lie 11.2 Å apart. There, at one mean-value k-point, away from Γ, VASP relaxed eleven defect structures with PBEsol, and then, with r²SCAN+rVV10, the best at each charge that the defect held. A relaxation stops, often at its first step in the second functional, once it is predicted to gain under 4 meV more in the first or 8 meV in the second, and that gain is counted. One that runs out of steps may have up to 50 meV left. The size correction (after Kumagai and Oba) uses a static permittivity of 12.4 to 16.5 by axis, from our DFT code's perturbation theory with r²SCAN. That functional gives this crystal a direct gap of only 0.45 eV, so the permittivity is a rough one, from a coarse k-mesh that avoids the points of high symmetry.", "F₂ is taken as no richer than at 1000 K and 1 bar, and all else is at 0 K.", "Only the nearest neighbours are listed, so longer bonds may be left out.", "The remaining notes are on the crystal's structure and ground state.", "r²SCAN+rVV10 puts Cu's and Ag's filled d levels too high, so such a compound's gap is typically 0.6 to 1.1 eV too narrow, and can close.", "With spin–orbit coupling a gap in r²SCAN+rVV10 is usually too narrow, so it needn't be nearer the real one than the gap without."], "caution": "Some of these results are doubtful; see the notes after them.", "structure": {"cell": {"a": 13.286, "b": 5.929, "c": 5.912, "beta": 114.69}, "sites": [["Ag", "4c", 0.245, 0, 0.3191], ["Hg", "2a", 0, 0.4226, 0], ["Ge", "2b", 0, 0.9197, 0.5], ["Te", "4c", 0.139, 0.1829, 0.8427], ["S", "4c", 0.1063, 0.7268, 0.3582]], "relaxed_in": "r²SCAN+rVV10", "starting_structure": "a calculated one from the Open Quantum Materials Database"}, "values": {"host_band_gap_eV": 0.86, "stable_charges": [1, 0], "transition_levels": [{"charges": "+1/0", "above_valence_band_eV": 0.85, "below_conduction_band_eV": 0.01, "kind": "shallow donor"}], "formation_energy_with_fermi_level_at_valence_band_top_eV": {"+1": 0.37, "0": 1.23, "-1": 2.1}, "formation_energy_with_fermi_level_in_mid_gap_eV": 0.8, "growth_for_these_energies": {"favours_the_defect": "most", "chemical_potentials_from_elements_at_0_K_eV": {"F": -3.33, "S": -0.6}, "in_equilibrium_with": ["the phases into which the crystal would decompose, in its place", "elemental Ge", "solid GeS₂ from the Materials Project", "solid Ge₃F₈ from the Materials Project"]}}, "ground_state": {"method": "r²SCAN+rVV10", "program": "our DFT code", "energy_above_hull_meV_per_atom": 47, "magnetic_order": "none"}, "notes_on_the_results": {"notes": ["Aligned by the mean electrostatic potential, HSE06's valence-band top lies 0.31 eV below r²SCAN+rVV10's, and its conduction-band bottom 0.15 eV above r²SCAN+rVV10's, whose gap is 0.40 eV with the supercell's settings. These values leave out spin–orbit coupling, which narrows the ground state's gap by 0.11 eV. Unless it is said below, a deep level stays put while those edges move, so its depth changes by that edge's shift.", "The level (+1/0) is shallow: no deeper state of its electron was found by a search that began in PBEsol, and a hydrogen-like model with a calculated band mass of 0.13 free-electron masses binds it by under 0.01 eV. No negative state was found to be stable in the gap (though −1 misses by only 0.01 eV).", "At a charge of +1, it has 1 Ge at 1.78 Å, where S had 1 Ge at 2.24 Å, 2 Ag at 2.49 to 2.53 Å and 1 Hg at 2.69 Å (of which 2 Ag are now 3.62 to 3.68 Å away and 1 Hg is now 3.28 Å away), and lies 0.7 Å off the site, and 2 Ag atoms have moved 0.7 to 0.8 Å away from the defect's site.", "At a charge of −1 it or the atoms near it can rearrange, but the best such structure that was found misses being stable by 0.01 eV where it comes nearest: it has 2 Ag at 2.27 to 2.46 Å, 1 Hg at 2.49 Å and 1 Ge at 2.69 Å, where S had 1 Ge at 2.24 Å, 2 Ag at 2.49 to 2.53 Å and 1 Hg at 2.69 Å, and lies 0.8 Å off the site.", "These energies put the crystal 47 meV per atom above its competing phases of other formulas, so it is taken as level with them, which narrows the chemical potentials' range or fixes them."]}, "run_times": {"this_property": ["Our DFT code, r²SCAN single point, 2 runs (8 atoms): 6 s (48 k-points) and 11 s (200 k-points) on 4 vCPUs.", "Our DFT code, r²SCAN single point with band energies, 4 runs (8 atoms): from 11 s (120 k-points, bands at 10 k-points) to 35 s (120 k-points, bands at 179 k-points) on 4 vCPUs (Intel Xeon), summing to 83 s.", "Our DFT code, HSE06 single point with band energies (8 atoms, 75 k-points, bands at 3 k-points): 81 s on 16 vCPUs (AMD EPYC).", "Our DFT code, HSE06 single point (8 atoms, 75 k-points): 70 s on 16 vCPUs (AMD EPYC).", "Our DFT code, r²SCAN DFPT permittivity and Born charges with their ground state (8 atoms, 42 k-points): 4.3 min on 4 vCPUs (Intel Xeon 6975P-C).", "Our DFT code, r²SCAN DFPT Γ-point phonons with their ground state (8 atoms, 42 k-points): 33 min on 4 vCPUs (Intel Xeon 6975P-C).", "pydefect, finite-size charge corrections, 11 runs: 2 to 3 s each on 4 vCPUs (AMD EPYC), summing to 27 s.", "Its runs, timed or not, include those on the perfect crystal, and any on an element, but not those behind its hull of competing phases."]}}